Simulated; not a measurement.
{"property": "capture of carriers at a defect's level", "host": "wurtzite GaN", "formula": "GaN", "space_group": "P6_3mc", "defect": "Li on a site of Ga next to a vacancy of N", "symbol": "Li_Ga–v_N", "level": "(0/-1)", "series": ["Capture at the levels of Li_Ga–v_N in wurtzite GaN", "Capture at the (0/-1) level of Li_Ga in wurtzite GaN, alone and with a neighbouring defect", "Capture at the (0/-1) level of v_N in wurtzite GaN, alone and with a neighbouring defect"], "method": "Every value is calculated by DFT, and not measured, in our plane-wave PAW DFT code. Each is under its method's name: the screened hybrid HSE06; DD-r²SCAN, which is r²SCAN with a share of 1/ε∞ = 0.184 of unscreened exact exchange; the middle-range hybrid HISS; or plain r²SCAN, whose gap is too narrow. The cell has 156 sites, on r²SCAN's lattice, with one mean-value k-point and smooth cutoffs centred on 480 eV (HSE06 and HISS) and 510 eV (DD-r²SCAN and r²SCAN). Each charge's start came from a search of many sites, shapes and spins in r²SCAN and HSE06, on an earlier build. HSE06 relaxed those starts. To find two states that a downhill path joins, one charge's structure is then given the other charge and relaxed. Each method relaxed both states at those spins, and followed each along the line through the minima, with closed shells kept unpolarised. Lower electronic states were searched for at both minima's structures, and not at the other points. The points take a looser SCF tolerance than the default, which moved a test's energy by under 0.2 meV. Where the carrier leaves its orbital on the defect, the difference of the two curves is extended as a straight line. Levels have Kumagai and Oba's correction (Phys. Rev. B 89, 195205), and count from that method's own band edges. The ions beyond the cell are added, as a second vibration that a point charge displaces, to the relaxation energies, Huang–Rhys factors, light, barriers and cross-sections. Cross-sections follow Alkauskas, Yan and Van de Walle (Phys. Rev. B 90, 075202), on each method's anharmonic curves. All take HSE06's electron–phonon coupling with the bands within 26 meV of the edge, uncorrected for the cell's charge, and a point charge's Sommerfeld factor at HSE06's harmonic mean mass. That analysis is by our own code. There is no spin–orbit coupling, dispersion term, vibrational entropy or narrowing of the gap by vibrations.", "lab_check": {"result": "This kind missed most of the marks that were set before it was compared with measurements. Only its levels passed. The figures are HSE06's, mostly for Si, Ge and GaN, and no gate oxide or silicon nitride was checked.", "levels": "Passed in HSE06 and DD-r²SCAN, and missed in the other two. 55 of 57 were found, and missed by 0.13 eV on average (10% of the gap), and by up to 0.67. DD-r²SCAN's missed by 0.13, HISS's by 0.18 and r²SCAN's by 0.28. Differences within a host missed by 0.14 eV, which is 90% of their mean size, though those over 0.2 eV had the right sign in 93% of pairs. The only three in oxides (Ga₂O₃ and ZnO) were all about 0.4 eV too shallow (34 to 71% of their depth). HSE06's gaps of GaN and AlN are 8% too narrow, and the other hybrids' 5 to 16% too wide. Oxides' gaps may be further off.", "relaxation_energies": "Missed. 20 were too large by 0.17 eV on average (53% of the measured mean), as an offset and not a factor, and the other hybrids' were larger still. In GaN about 0.07 eV of that comes from how the measured ones are defined. Changes within a host were good to 28%, and those over 0.1 eV had the right sign in 96% of pairs. Ten phonon energies were 37% too low, largely as they leave out the ions beyond the cell.", "light": "Missed. All 16 energies were too low, by 0.45 eV on average (17%; DD-r²SCAN's missed by 12% and HISS's by 11%) and by up to 1.3 in ZnO, though changes over 0.2 eV within a host all had the right sign. Ten widths in GaN were within 11% on average, but their order was unreliable.", "cross_sections": "Missed badly. 30 of 44 got a value. The 16 that release under three times their relaxation energy were off by a median factor of 10, and by up to 10⁵. The other 14 were off by a median factor of about 6,000, and by up to 10¹⁰ or more, nearly all too low, as were all 7 at attractive centres.", "barriers": "Missed. The cross-sections' own had a value for only 11, which missed by 0.02 eV on average, or as much as their size. Of the 16 classical barriers on the curves, 8 were under 0.1 eV, and the rest were 0.12 to 2.3 eV. So a high barrier or a small cross-section here doesn't show that the real capture is slow."}, "known_error": "A random sample, of 69 levels of 25 defects, was repeated in HSE06 in a cell about twice as large, at one k-point. In gaps over 2 eV the levels moved by 0.3% of the gap on average, the relaxation energies by 1.5% of their mean and the barriers by 5% of theirs. In narrower gaps those were 1.3%, 7% and 27%, the last mostly in a few cases. Cross-sections typically moved under twofold, but at worst by over 10⁵ (in Ge). By the later, fuller set of those repeats, about one in nine distances between the minima, and one in seven Huang–Rhys factors, moved by 10% or more. Searching 26 crossings in all coordinates changed their barriers by about 20% of their mean, and lowered 5 by over 0.1 eV. In a small cell, VASP's HSE06 repeated 172 sums of the two relaxation energies to 0.3% of their mean in the wider gaps, and to 0.5% in the narrower. In one more it ended in another electronic state, and was 55% higher. A barrier that rests on an extended curve is rough. Searching 61 defects again, with three times the random moves, found a lower state at 7 of their 183 stable charges (4%).", "definitions": "Q is the mass-weighted distance along the straight line from the higher charge's minimum (x = 0) to the lower's (x = 1). A charge's relaxation energy is its energy at the other's structure above its own minimum. Its phonon energy is from the cell's curvature along Q about that minimum, and its Huang–Rhys factor counts the phonons in its relaxation. A barrier on the curves is the least classical energy at which the two states meet, with the carrier at its band's edge. Tunnelling or a crossing off the line can make a real activation energy far lower, and a repulsive centre's field adds to it. Marcus's is (released − λ)²/4λ, for the mean relaxation energy λ, where the two are within twofold. A capture is inverted if it releases more than the final charge's relaxation energy. Light's energies are vertical ones, between the level and that band's edge. They're given where they lie in the gap and both charges keep the carrier on the defect, and don't show that it glows. A width is at half height, for a Gaussian. It takes one vibration along the line for all those in the cell, and so is narrower than they would give wherever soft and stiff ones both take part. A cross-section is for direct capture by many phonons alone, into one final structure, and is the coefficient over √(3kT/m), with the density-of-states mass. It leaves out capture through excited or hydrogen-like states, other vibrations, Auger capture and light, so a real one can be far larger. The carrier is taken to be in its band, though many oxides trap holes by themselves. A host's atom between the sites, with an empty site beside it, has sometimes just swung aside by about 1 Å, with its bonds whole. A small v is a vacancy.", "notes_with_values_in_HSE06_unless_they_name_another_method": ["Some of these results are doubtful; see the notes after them."], "band_gap_eV": {"HSE06": 3.21, "DD-r²SCAN": 3.69, "HISS": 4.06, "r²SCAN": 2.36}, "level_above_valence_band_eV": {"HSE06": 1.23, "DD-r²SCAN": 1.5, "HISS": 1.7, "r²SCAN": 0.68}, "distance_between_the_minima_u½Å": {"HSE06": 3.71, "DD-r²SCAN": 3.74, "HISS": 3.82, "r²SCAN": 3.56}, "longest_move_of_an_atom_Å": {"HSE06": 0.27, "DD-r²SCAN": 0.27, "HISS": 0.28, "r²SCAN": 0.25}, "part_of_each_relaxation_energy_from_ions_beyond_the_cell_eV": 0.14, "states": [{"charge": 0, "net_spin_μB": 1, "structure_in_HSE06": "One Li lies on a 4-fold site of Ga, with 3 N at 1.95 to 1.96 Å. A 4-fold site of N is empty, 2.20 Å from the Li.", "relaxation_is_a_rough_one_from_an_extended_curve_in": "r²SCAN", "relaxation_energy_eV": {"HSE06": 0.89, "DD-r²SCAN": 0.93, "HISS": 1.04, "r²SCAN": 0.73}, "phonon_energy_meV": {"HSE06": 21, "DD-r²SCAN": 22, "HISS": 22, "r²SCAN": 20}, "Huang_Rhys_factor": {"HSE06": 37.0, "DD-r²SCAN": 38.0, "HISS": 42.0, "r²SCAN": 30.0}}, {"charge": -1, "net_spin_μB": 0, "structure_in_HSE06": "One Li lies on a 4-fold site of Ga, with 3 N at 1.96 to 1.97 Å. A 4-fold site of N is empty, 2.15 Å from the Li.", "relaxation_energy_eV": {"HSE06": 1.02, "DD-r²SCAN": 1.04, "HISS": 1.11, "r²SCAN": 0.93}, "phonon_energy_meV": {"HSE06": 25, "DD-r²SCAN": 25, "HISS": 25, "r²SCAN": 24}, "Huang_Rhys_factor": {"HSE06": 37.0, "DD-r²SCAN": 38.0, "HISS": 40.0, "r²SCAN": 34.0}}], "electron_capture": {"reaction": "Li_Ga–v_N(0) + e⁻ → Li_Ga–v_N(-1)", "centre": "neutral", "energy_released_eV": {"HSE06": 1.98, "DD-r²SCAN": 2.19, "HISS": 2.35, "r²SCAN": 1.69}, "Marcus's_barrier_eV": {"HSE06": 0.28, "DD-r²SCAN": 0.37, "HISS": 0.38, "r²SCAN": 0.22}, "emitted_light_eV": {"HSE06": 0.96, "DD-r²SCAN": 1.15, "HISS": 1.24, "r²SCAN": 0.76}, "its_width_at_0_K_eV": {"HSE06": 0.42, "DD-r²SCAN": 0.43, "HISS": 0.44, "r²SCAN": 0.41}, "absorbed_light_that_frees_the_carrier_eV": {"HSE06": 2.87, "DD-r²SCAN": 3.11, "HISS": 3.4}, "direct_multiphonon_cross_section_at_300_K_cm²": {"HSE06": 1.6e-16, "DD-r²SCAN": 1.3e-17, "HISS": 4.4e-18, "r²SCAN": 1.3e-15}, "its_range_among_the_hybrids_in_decades": 1.6, "in_HSE06": {"coupling_eV_per_u½Å": 0.069, "coupling_taken_at": "Li_Ga–v_N(-1)", "Sommerfeld_factor_at_300_K": 1.0, "coefficient_at_300_K_cm³_per_s": 4.2e-09, "cross_section_cm²": {"150 K": 2.5e-17, "450 K": 5.9e-16}, "its_activation_energy_near_300_K_eV": 0.08}}, "hole_capture": {"reaction": "Li_Ga–v_N(-1) + h⁺ → Li_Ga–v_N(0)", "centre": "attractive", "energy_released_eV": {"HSE06": 1.23, "DD-r²SCAN": 1.5, "HISS": 1.7, "r²SCAN": 0.68}, "barrier_rests_on_an_extended_curve_in": "HSE06, DD-r²SCAN, HISS and r²SCAN", "barrier_on_the_curves_eV": {"HSE06": 0.05, "r²SCAN": 0.0}, "Marcus's_barrier_eV": {"HSE06": 0.02, "DD-r²SCAN": 0.07, "HISS": 0.09, "r²SCAN": 0.01}, "emitted_light_eV": {"HSE06": 0.35, "DD-r²SCAN": 0.58, "HISS": 0.66}, "its_width_at_0_K_eV": {"DD-r²SCAN": 0.39, "HISS": 0.42}, "absorbed_light_that_frees_the_carrier_eV": {"HSE06": 2.25, "DD-r²SCAN": 2.55, "HISS": 2.82, "r²SCAN": 1.61}, "doubts_on_the_cross_section": "A value over 3.2e-14 cm² passes what s-wave scattering allows at 300 K, so it only shows that the capture is very fast.", "direct_multiphonon_cross_section_at_300_K_cm²": {"HSE06": 2.5e-14, "DD-r²SCAN": 3.7e-15, "HISS": 2.7e-15, "r²SCAN": 7.6e-14}, "its_range_among_the_hybrids_in_decades": 1.0, "in_HSE06": {"coupling_eV_per_u½Å": 0.012, "coupling_taken_at": "Li_Ga–v_N(0)", "Sommerfeld_factor_at_300_K": 12.0, "coefficient_at_300_K_cm³_per_s": 2.5e-07, "cross_section_cm²": {"150 K": 3.5e-14, "450 K": 2.1e-14}, "its_activation_energy_near_300_K_eV": -0.01}}, "agreement_between_methods": {"the_level_lies": {"in the gap's lower half": "HSE06, DD-r²SCAN, HISS and r²SCAN"}, "the_lower_barrier_on_the_curves_is": {"the hole's": "HSE06, DD-r²SCAN, HISS and r²SCAN"}, "the_electron's_capture_is": {"inverted": "HSE06, DD-r²SCAN, HISS and r²SCAN"}, "the_hole's_capture_is": {"inverted": "HSE06, DD-r²SCAN and HISS", "not inverted": "r²SCAN"}, "range_of_λ_among_the_hybrids_as_percent_of_its_mean": 12}, "atoms_in_HSE06": {"orbital_that_takes_the_carrier": "By Löwdin's projections at x = 0.5 and one k-point, which can make like atoms differ, it has 18% on Ga1 (mostly p), 18% on Ga2 (mostly p) and 16% on Ga3 (mostly p), and 7% on the half of the atoms that is furthest from the defect.", "bonds_and_near_distances_that_change_most_Å_from_0_to_-1": ["Ga1–Ga3 3.473 → 3.052", "Ga2–Ga3 3.474 → 3.055", "Ga1–Ga2 3.417 → 3.031", "N8–Ga3 1.888 → 1.943", "Ga1–N5 1.908 → 1.962", "Ga2–N7 1.908 → 1.961", "N4–Ga1 1.902 → 1.955", "N6–Ga2 1.902 → 1.954", "N9–Ga3 1.899 → 1.947"], "shortest_distances_between_a_vacancy's_neighbours_Å": ["Ga–Ga 3.42 → 3.03 (3.18 in the perfect crystal)", "Ga–Ga 3.47 → 3.05 (3.18 in the perfect crystal)", "Ga–Ga 3.47 → 3.05 (3.18 in the perfect crystal)", "Ga–Li 3.51 → 3.31 (3.18 in the perfect crystal)", "Ga–Li 3.52 → 3.31 (3.18 in the perfect crystal)", "Ga–Li 3.55 → 3.32 (3.18 in the perfect crystal)"], "columns": "atom | place at x = 0, in Å from the defect's middle | move to x = 1, in Å | moments at x = 0 and 1, in μB | Bader charges likewise", "nearest_atoms": ["Li1 | 0.90 -0.52 0.36 | -0.04 0.02 -0.02 | 0.04 0.00 | 0.87 0.87", "N1 | 2.34 0.56 -0.38 | 0.00 0.00 0.00 | 0.01 0.00 | -1.75 -1.75", "N2 | 0.69 -2.31 -0.38 | 0.01 0.00 0.00 | 0.01 0.00 | -1.75 -1.75", "N3 | 0.69 -0.40 2.30 | 0.00 0.00 0.00 | 0.01 0.00 | -1.74 -1.75", "Ga1 | -0.90 2.49 0.33 | -0.03 -0.21 -0.09 | 0.19 0.00 | 1.38 1.24", "Ga2 | -2.62 -0.46 0.33 | 0.17 0.13 -0.09 | 0.19 0.00 | 1.38 1.24", "Ga3 | -0.90 0.52 -2.53 | -0.03 0.02 0.27 | 0.15 0.00 | 1.46 1.29", "N4 | 0.69 3.26 -0.36 | -0.02 -0.03 0.00 | 0.03 0.00 | -1.67 -1.68", "N5 | -0.90 2.36 2.23 | 0.00 -0.02 -0.03 | 0.03 0.00 | -1.67 -1.68", "N6 | -2.49 -2.23 -0.36 | 0.01 0.03 0.00 | 0.03 0.00 | -1.67 -1.68", "N7 | -2.49 -0.40 2.23 | 0.01 0.01 -0.03 | 0.03 0.00 | -1.67 -1.67", "N8 | 0.70 -0.40 -2.94 | -0.04 0.02 0.03 | 0.02 0.00 | -1.67 -1.67", "N9 | -2.50 -0.40 -2.95 | 0.01 0.01 0.01 | 0.03 0.00 | -1.67 -1.68"]}, "curves_in_HSE06": {"columns": "x | Q in u½Å | the cell's energy in eV above its own minimum, of Li_Ga–v_N(0) | of Li_Ga–v_N(-1). Brackets mark a point that the curve leaves out, as one charge's electrons are changing their state there or before it, and a dash one that wasn't obtained.", "points": ["-2.00 | -7.42 | 2.546 | (5.265)", "-1.43 | -5.30 | 1.381 | (4.035)", "-0.91 | -3.39 | 0.588 | 2.802", "-0.43 | -1.60 | 0.135 | 1.696", "0.00 | 0.00 | 0.000 | 0.879", "0.25 | 0.93 | 0.047 | 0.511", "0.50 | 1.86 | 0.188 | 0.235", "0.75 | 2.78 | 0.423 | 0.061", "1.00 | 3.71 | 0.744 | 0.000", "1.38 | 5.13 | (1.151) | 0.155", "1.74 | 6.48 | – | 0.621", "2.10 | 7.78 | – | 1.426", "2.44 | 9.07 | – | 2.638"]}, "host_crystal": {"primitive_cell_Å": ["3.1839 0.0000 0.0000", "-1.5920 2.7574 0.0000", "0.0000 0.0000 5.1846"], "supercell_matrix": [[3, -1, 1], [-2, -3, 2], [1, -2, -2]], "nearest_image_Å": 12.6, "means_over_directions_in_r²SCAN": {"optical_permittivity": 5.43, "static_permittivity": 9.95, "mean_longitudinal_optical_phonon_meV": 91}, "masses_of_one_band_and_valley_in_HSE06": {"electron": {"density_of_states": 0.2, "harmonic_mean": 0.2}, "hole": {"density_of_states": 1.4, "harmonic_mean": 0.51}}}, "notes_on_the_results": {"notes_with_values_in_HSE06_unless_they_name_another_method": ["Li_Ga–v_N(0) is never the lowest charge (a negative U), by at least 0.09 eV: +1 and -1 are equal at 1.30 eV from the valence band's edge.", "This Li_Ga–v_N(-1) lies 0.03 eV above the lowest that was found at that charge. The level between the two charges' lowest states is at 1.21 eV from the valence band's edge."]}, "run_times": ["HSE06 relaxation and search for lower electronic states in our DFT code, 3 runs (155 atoms): 21 to 28 s each on one H100.", "HSE06 in our DFT code: both charges' relaxations, the points of both curves, and the searches for lower electronic states (155 atoms): 192 s on one H100.", "HSE06 relaxation of the perfect supercell, and band edges in the primitive cell, in our DFT code (156 atoms): 19 s on one H200.", "HSE06 electron–phonon couplings with the band edges in our DFT code (155 atoms): 111 s on one H100.", "DD-r²SCAN in our DFT code: both charges' relaxations, the points of both curves, and the searches for lower electronic states (155 atoms): 209 s on one H100.", "DD-r²SCAN relaxation of the perfect supercell, and band edges in the primitive cell, in our DFT code (156 atoms): 17 s on one H200.", "HISS in our DFT code: both charges' relaxations, the points of both curves, and the searches for lower electronic states (155 atoms): 187 s on one H100.", "HISS relaxation of the perfect supercell, and band edges in the primitive cell, in our DFT code (156 atoms): 28 s on one H200.", "r²SCAN in our DFT code: both charges' relaxations, the points of both curves, and the searches for lower electronic states (155 atoms): 1,824 s on 32 vCPUs (Intel Xeon).", "r²SCAN relaxation of the perfect supercell, and band edges in the primitive cell, in our DFT code (156 atoms): 12 s on one H200."]}